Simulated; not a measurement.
{"formula": "ScMn2Al10", "space_group": "Cmcm", "property": "magnetic moments under pressure", "method": {"name": "r²SCAN, from cells of slightly less and more volume with the shape and atoms relaxed, at 0 K", "program": "dft", "known_error": "In our tests of r²SCAN on three strongly magnetic metals, the net moment's fall with pressure was within 12% of the measured one in two of them, but three times too small in YFe₂, and in 29 crystals whose d ln m/d ln V was 1 or more, another meta-GGA found no magnetic order in half, and typically differed by a factor of two in the rest."}, "notes": ["The remaining notes are on the crystal's structure and ground state.", "r²SCAN can give a metal moments that are too large, or that the real one lacks, and can choose the wrong order."], "values": {"log_moment_slope_with_log_volume": 2.34, "hydrostatic_bulk_modulus_GPa": 92.6}, "structure": {"cell": {"a": 8.936, "b": 10.173, "c": 8.955}, "sites": [["Sc", "4c", 0, 0.1335, 0.25], ["Mn", "8d", 0.25, 0.25, 0], ["Al", "8e", 0.2291, 0, 0], ["Al", "8f", 0, 0.148, 0.5956], ["Al", "8f", 0, 0.373, 0.0407], ["Al", "8g", 0.1547, 0.6295, 0.25], ["Al", "8g", 0.2252, 0.3628, 0.25]], "relaxed_in": "r²SCAN", "starting_structure": "a calculated one from the Alexandria database"}, "ground_state": {"method": "r²SCAN", "program": "dft", "energy_above_hull_meV_per_atom": 34, "magnetic_order": "antiferromagnetic"}, "notes_on_the_results": {"notes": ["With 2% less and more volume (steps of 0.02 in ln V), and the shape and atoms relaxed, in the same magnetic order, the pressure changes by +1.94 and −1.77 GPa, which is a bulk modulus of 92.6 GPa. Each 1% of volume changes a by 0.33%, b by 0.31% and c by 0.36%.", "The integral of the spin density's size, which is 0.47 μB per atom, changes by −4.75% when squeezed and by +4.61% when stretched, so d ln m/d ln V is 2.34."]}, "run_times": {"this_property": ["r²SCAN relaxation in a fixed cell, 6 runs (52 atoms, 120 k-points, spin-polarised): from 1.8 min (1 step) to 4.5 min (3 steps) on 16 vCPUs (Intel Xeon), summing to 18 min."]}}